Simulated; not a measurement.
{"formula": "Sc2CoZn", "space_group": "P4/mmm", "property": "altermagnetism and spin splitting", "method": {"name": "r²SCAN", "program": "dft", "known_error": "Its classing of a given order agreed with a second analysis for all 137 antiferromagnets in our tests, so it is as sure as the calculated order and structure."}, "notes": ["The remaining notes are on the crystal's structure and ground state.", "r²SCAN can give a metal moments that are too large, or that the real one lacks, and can choose the wrong order."], "values": {"is_altermagnet": false, "largest_spin_moment_within_a_sphere_μB": 1.38}, "structure": {"cell": {"a": 3.206, "c": 6.665}, "sites": [["Sc", "2g", 0, 0, 0.2292], ["Co", "1c", 0.5, 0.5, 0], ["Zn", "1d", 0.5, 0.5, 0.5]], "relaxed_in": "r²SCAN", "starting_structure": "a calculated one, made by putting other elements into a structure from the Materials Project or the Crystallography Open Database and relaxing it with the learned potential PET-OMat"}, "ground_state": {"method": "r²SCAN", "program": "dft", "energy_above_hull_meV_per_atom": 0, "magnetic_order": "antiferromagnetic"}, "notes_on_the_results": {"notes": ["In the calculated order, spins are parallel out to 6.41 Å, and opposed in all of the Co–Co pairs at 6.67 Å and in none at 7.17 Å. The real crystal's pattern can be another.", "It isn't an altermagnet, since a translation takes one spin's atoms to the other's, which makes the two spins' bands the same at every k-point. None of the orders that were searched is one."]}}